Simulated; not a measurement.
{"formula": "Ca5Ge3H", "space_group": "I4/mcm", "property": "Bader charges", "method": {"name": "r²SCAN, with Bader's analysis of the density", "program": "our DFT code", "known_error": "In our tests on over 100 crystals, our DFT code's and VASP's mean charges of an element differed by 0.01 e in the median, and by about 0.3 e at most, in perchlorates, where our DFT code's match a calculation with all the electrons."}, "notes": ["Sites are numbered by element in the order of the structure's list, and are given only where an element's atoms differ by 0.05 e or more.", "A Bader charge is not an oxidation state: in a salt it's usually smaller, and in an alloy it also counts how the atoms share the space.", "Our own script averages the atoms' charges, and gives any maximum of the density on a bond between two like atoms of a non-metal or metalloid to those atoms.", "Electrons between the atoms, as in an electride, count as an atom's unless the density has a maximum there."], "caution": "The crystal's structure or ground state is in some doubt; see the notes after the results.", "structure": {"cell": {"a": 7.691, "c": 14.551}, "sites": [["Ca", "4c", 0, 0, 0], ["Ca", "16l", 0.1667, 0.6667, 0.1498], ["Ge", "4a", 0, 0, 0.25], ["Ge", "8h", 0.3839, 0.8839, 0], ["H", "4b", 0, 0.5, 0.25]], "relaxed_in": "r²SCAN", "starting_structure": "a calculated one from the Materials Project"}, "values": {"mean_charges_e": {"Ca": 1.35, "Ge": -1.98, "H": -0.82}, "charges_of_unlike_sites_e": {"Ge1": -2.46, "Ge2": -1.74}, "mean_basin_volumes_Å3": {"Ca": 15.4, "Ge": 41.8, "H": 13.0}}, "ground_state": {"method": "r²SCAN", "program": "our DFT code", "energy_above_hull_meV_per_atom": 0, "magnetic_order": "ferromagnetic"}, "notes_on_the_results": {"notes": ["The remaining notes are on the crystal's structure and ground state.", "DFT often gives a metal weak moments that the real one lacks, so this one's may not be real."]}, "run_times": {"this_property": ["Our DFT code, r²SCAN single point with Bader charges (18 atoms, 200 k-points, spin-polarised): 40 s on 16 vCPUs (AMD EPYC)."]}}